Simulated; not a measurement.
{"formula": "C4H12CuN10O8", "space_group": "P2_1/c", "property": "effective masses", "method": {"name": "r²SCAN+rVV10 without spin–orbit coupling or phonons, as the bare bands' conductivity masses, averaged over each edge's carriers at 300 K", "program": "The DFT code and BoltzTraP2 26.3.1"}, "notes": ["A carrier's mass is the harmonic mean over directions.", "The distance to the next band is the least at one k-point, among the states within 0.1 eV of the edge.", "A density-of-states mass is that of one band with both spins which would hold as many carriers.", "The moments are held in their order, which a real crystal may have lost at 300 K. Another order, even of nearly the same energy, can halve or double a heavy mass.", "Values are capped at 50 mₑ. A heavier mass is only rough, and the interpolation's noise can make it far too light.", "Coordinates of k are in the reciprocal axes of the conventional cell.", "The remaining notes are on the crystal's structure and ground state.", "Without a U, the gap in r²SCAN+rVV10 of a compound with moments on an open d shell can be several times too narrow.", "r²SCAN+rVV10 can choose the wrong magnetic order, or give one to a crystal that really has none."], "caution": "Some of these results are doubtful; see the notes after them.", "structure": {"cell": {"a": 6.792, "b": 7.241, "c": 12.696, "beta": 95.16}, "sites": [["Cu", "2a", 0, 0, 0], ["C", "4e", 0.3011, 0.258, 0.1065], ["C", "4e", 0.4822, 0.7108, 0.874], ["O", "4e", 0.1815, 0.6381, 0.3514], ["O", "4e", 0.2252, 0.5031, 0.8489], ["O", "4e", 0.4552, 0.0154, 0.8453], ["O", "4e", 0.4769, 0.5928, 0.1024], ["N", "4e", 0.116, 0.6636, 0.6177], ["N", "4e", 0.1906, 0.1845, 0.6812], ["N", "4e", 0.2287, 0.1718, 0.0219], ["N", "4e", 0.3666, 0.636, 0.356], ["N", "4e", 0.4034, 0.534, 0.8734], ["H", "4e", 0.017, 0.7355, 0.1312], ["H", "4e", 0.0412, 0.1937, 0.6693], ["H", "4e", 0.147, 0.5909, 0.6859], ["H", "4e", 0.244, 0.727, 0.6023], ["H", "4e", 0.2571, 0.1327, 0.7496], ["H", "4e", 0.3302, 0.155, 0.9684]], "relaxed_in": "r²SCAN+rVV10", "starting_structure": "a measured one from the Crystallography Open Database"}, "values": {"electron_mass_mₑ": 11, "electron_masses_by_direction_mₑ": {"along b": 8.3, "along [10−1]": 9.2, "at 27° from the normal to the bc plane": 19}, "electron_density_of_states_mass_mₑ": 8.3, "effective_density_of_conduction_states_at_300_K_per_cm3": 6e+20, "conduction_bottom_at": "Γ", "distance_to_the_next_conduction_band_of_its_spin_eV": 0.0, "distance_to_the_conduction_bottom_of_the_other_spin_eV": 0.01, "hole_mass_mₑ": 15, "hole_masses_by_direction_mₑ": {"along b": 7.0, "at 24° from the normal to the bc plane": 20, "at 3° from [10−1]": "over 50"}, "hole_density_of_states_mass_mₑ": 9.0, "effective_density_of_valence_states_at_300_K_per_cm3": 6.8e+20, "valence_top_at": "near k = (0.5, 0.43, 0)", "distance_to_the_next_valence_band_of_its_spin_eV": 0.0, "distance_to_the_valence_top_of_the_other_spin_eV": 0.74}, "ground_state": {"method": "r²SCAN+rVV10", "program": "dft", "energy_above_hull_meV_per_atom": 464, "magnetic_order": "ferromagnetic", "kind_of_order_is_decided_in_this_method": false}, "notes_on_the_results": {"notes": ["Holes, whose edge lies at a point near k = (0.5, 0.43, 0): 7.04 mₑ along b, 20.2 at 24° from the normal to the bc plane and 110 at 3° from [10−1], with a harmonic mean of 15.0. Their density-of-states mass, that of one band with both spins which would hold as many carriers as all their valleys do, is 9.02 mₑ. At the edge's own wavevector, the next band of its spin lies 0.01 eV lower. Among the states within 0.1 eV of the edge, that vertical distance falls to zero. The other spin's edge lies about 0.74 eV lower.", "The gap of these bands, 1.42 eV, is well under HSE06's, 2.80, but HSE06 can overstate the gaps of such compounds, so either may be the nearer.", "The remaining notes are on the crystal's structure and ground state.", "Its volume ends 6% smaller than in the measured structure from which it began. The calculation leaves out thermal and zero-point expansion.", "The magnetic order is undecided, since the lowest states are too close to rank with confidence."], "on_the_method": {"known_error": "We have no test on magnets or on crystals of molecules or on bands as narrow as its electrons' and holes', whose masses depend strongly on the functional, and whose real carriers often hop as small polarons."}}, "run_times": {"this_property": ["r²SCAN+rVV10 single point with band energies, 5 runs (70 atoms, 75 k-points, spin-polarised): from 66 s (bands at 256 k-points) to 6.0 min (bands at 320 k-points) on 16 vCPUs, summing to 15 min.", "BoltzTraP2, band interpolation and Boltzmann transport (70 atoms, 12 bands, 465 irreducible k-points): 4 s on 4 vCPUs (Intel Xeon).", "Together these used 4.1 vCPU-hours."]}}